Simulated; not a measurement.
{"material": "TaPt₃ on 4H-SiC(000-1)", "family": "contacts to silicon carbide", "design": {"semiconductor": "4H-SiC", "face": "(000-1)", "contact": "TaPt3"}, "name": "TaPt₃ on 4H-SiC(000-1)", "semiconductor": "4H-SiC", "semiconductor_face": "(000-1)", "contact": "TaPt3", "contact_structure": "relaxed from COD 1523695", "contact_space_group": "P2_1/m", "spin": "none, so any magnetic order is left out", "terminating_element": null, "segregated_element": null, "method": "Periodic cells of alternating semiconductor and contact, each with two interfaces and its own orientation of the contact, which takes the strain. The learned potential PET-MAD chose each cell's endings and arrangement. Our DFT code then relaxed all but the semiconductor's middle in r²SCAN (PAW, 480 eV). A barrier joins r²SCAN's Fermi level to the bulk's HSE06 band edges through the electrostatic potential in that middle, with spin–orbit coupling in the valence edge. It is the named face's, and the interface energy is the mean of that face's and the opposite one's. The interface energy is against the bulk semiconductor and the strained contact, whose strain energy is the learned potential's, at the chemical potentials given, which are in the middle of any range that is left free, and against the pure element for any added atoms. That with no reservoir has each cell at the potentials that favour it least, of those that the two crystals allow. A relaxation has settled once its forces are under 0.12 eV/Å and the next step promises under 0.03 eV, or once they are under 0.35 eV/Å and two steps have gained under 0.03 eV.", "check_against_measurements": {"summary": "This method failed its comparison with measurements on such contacts. Against 8 published barriers of cleanly laid or reacted contacts on bare 6H-SiC, it was 0.39 eV off (root mean square), and 0.18 eV too high on average. Seven more, on oxygen-covered 3C-SiC, were 0.71 eV too low. Over all 15, the difference between two contacts was 0.51 eV off, which is worse than the 0.41 eV of predicting none, and had the right sign in only 12 of 23 pairs that differ by 0.2 eV or more. Most compounds, and interface energies, are unchecked. The calculated gaps are 0.11 to 0.14 eV under the measured ones in Hara's thesis (Kyoto University). So these values are this method's, and aren't known to be a real contact's.", "properties": {}}, "notes": ["with one cell, the barrier is that of the arrangement found, and another search could give a different one", "on this polar face the barrier is rough, as the potential's slope in the semiconductor's middle is followed in a straight line to the face", "every interface is clean and at 0 K; the search lets the outer 3 to 4 Å of each crystal mix, which for a reactive metal can take up most or all of the contact, as that may be only 11 Å thick", "the search is short and can miss the lowest arrangement, and the barriers have no image lowering or band bending", "the k-mesh is shifted to leave out the zone's centre, so states at a band's very edge aren't sampled; a negative barrier means that the Fermi level lies in the band, and its size is rough", "VASP supplied the band edges' small steps from the k-mesh to the true extrema, and the spin–orbit shift", "the search could add or remove outer atoms, so the element that meets the contact needn't be the one that usually ends this face"], "electron_barrier_eV": 1.21, "hole_barrier_eV": 1.93, "hse06_band_gap_eV": 3.14, "interface_energy_J_per_m2": 1.25, "interface_energy_with_no_reservoir_J_per_m2": 2.07, "values_are": "means over the cells", "cells_without_a_result": 0, "barrier_standard_error_eV": 0.27, "barrier_standard_error_is": "from the 0.27 eV by which such a contact's cells usually scatter", "chemical_potentials_against_the_elements_eV": {"Si": -0.36, "C": -0.36, "Ta": -1.54, "Pt": -0.51}, "cells": [{"contact_face": "(100)", "contact_strains_percent": [-1.0, -4.2], "area_angstrom2": 49.2, "formula": "C54Pt35Si61Ta10", "electron_barrier_eV": 1.21, "hole_barrier_eV": 1.93, "interface_energy_J_per_m2": 1.25, "rough_electron_barrier_at_the_opposite_face_eV": 1.95, "k_mesh": [6, 4, 1], "largest_force_eV_per_angstrom": 0.103, "relaxation_settled": true, "thickest_mixed_layer_angstrom": 0.0, "contact_atoms": 45, "contact_atoms_over_3.6_angstrom_from_the_semiconductors": 30, "structure_from_the_learned_potential": {"lattice_angstrom": [[4.614, 2.664, 0.0], [-4.614, 7.991, 0.0], [0.94, -4.089, 39.293]], "species": ["Pt", "Pt", "Ta", "Pt", "Pt", "Pt", "Pt", "Ta", "Pt", "Pt", "Pt", "Pt", "Si", "Pt", "Si", "Si", "Si", "Si", "Si", "Si", "C", "C", "C", "C", "C", "C", "Si", "Si", "Si", "Si", "Si", "Si", "C", "C", "C", "C", "C", "C", "Si", "Si", "Si", "Si", "Si", "Si", "C", "C", "C", "C", "C", "C", "Si", "Si", "Si", "Si", "Si", "Si", "C", "C", "C", "C", "C", "C", "Si", "Si", "Si", "Si", "Si", "Si", "C", "C", "C", "C", "C", "C", "Si", "Si", "Si", "Si", "Si", "Si", "C", "C", "C", "C", "C", "C", "Si", "Si", "Si", "Si", "Si", "Si", "C", "C", "C", "C", "C", "C", "Si", "Si", "Si", "Si", "Si", "Si", "C", "C", "C", "C", "C", "C", "Si", "Si", "Si", "Si", "Si", "Si", "C", "C", "C", "C", "C", "C", "Si", "Si", "Si", "Si", "Si", "Si", "Pt", "Pt", "Pt", "Pt", "Pt", "Ta", "Pt", "Pt", "Pt", "Ta", "Pt", "Pt", "Ta", "Pt", "Pt", "Ta", "Pt", "Pt", "Ta", "Pt", "Pt", "Pt", "Pt", "Pt", "Pt", "Ta", "Pt", "Pt", "Ta", "Pt", "Pt", "Ta"], "cartesian_positions_angstrom": [[0.561, 5.685, -15.754], [-1.718, 4.374, -15.685], [0.61, 2.963, -15.378], [2.91, 4.279, -15.262], [-3.918, 8.275, -15.019], [-1.61, 9.597, -14.927], [-0.675, 7.326, -13.756], [1.828, 6.033, -13.462], [-2.78, 5.776, -12.812], [-0.279, 4.799, -12.816], [1.864, 2.956, -12.7], [-0.744, 2.139, -12.626], [-2.411, 8.536, -12.627], [-0.087, 10.221, -12.592], [-3.069, 5.353, -10.506], [-0.016, 5.294, -10.496], [-1.455, 2.625, -10.42], [-1.581, 8.035, -10.382], [1.538, 2.699, -10.366], [-0.01, 10.647, -10.327], [1.558, 6.204, -9.908], [-1.536, 6.232, -9.816], [0.002, 8.852, -9.757], [0.007, 3.57, -9.721], [1.509, 0.923, -9.71], [3.081, 3.551, -9.694], [1.538, 6.213, -7.944], [-1.54, 6.217, -7.909], [0.004, 8.868, -7.869], [-0.001, 3.562, -7.854], [1.536, 0.9, -7.838], [3.078, 3.558, -7.829], [0.005, 7.088, -7.275], [-1.554, 4.444, -7.276], [-3.074, 7.102, -7.255], [1.536, 4.457, -7.25], [-1.53, 9.765, -7.23], [0.0, 1.788, -7.22], [-1.534, 9.766, -5.343], [0.001, 1.782, -5.338], [0.002, 7.097, -5.368], [-3.073, 7.102, -5.357], [1.536, 4.451, -5.354], [-1.545, 4.443, -5.369], [0.003, 8.874, -4.723], [1.538, 0.887, -4.716], [1.538, 6.22, -4.722], [-1.537, 6.215, -4.728], [3.073, 3.555, -4.716], [-0.003, 3.56, -4.722], [0.0, 8.879, -2.832], [1.538, 0.888, -2.832], [1.538, 6.215, -2.832], [-1.538, 6.215, -2.832], [3.076, 3.552, -2.832], [0.0, 3.552, -2.832], [-3.076, 5.327, -2.209], [-1.538, 7.991, -2.209], [-1.538, 2.664, -2.209], [0.0, 5.327, -2.209], [0.0, 0.0, -2.209], [1.538, 2.664, -2.209], [-3.076, 5.327, -0.315], [-1.538, 7.991, -0.315], [-1.538, 2.664, -0.315], [0.0, 5.327, -0.315], [0.0, 0.0, -0.315], [1.538, 2.664, -0.315], [0.0, 8.879, 0.315], [1.538, 0.888, 0.315], [1.538, 6.215, 0.315], [-1.538, 6.215, 0.315], [3.076, 3.552, 0.315], [0.0, 3.552, 0.315], [0.0, 8.879, 2.203], [1.538, 0.888, 2.203], [1.538, 6.215, 2.203], [-1.538, 6.215, 2.203], [3.076, 3.552, 2.203], [0.0, 3.552, 2.203], [-1.538, 9.767, 2.826], [0.0, 1.776, 2.826], [0.0, 7.103, 2.826], [-3.076, 7.103, 2.826], [1.538, 4.44, 2.826], [-1.538, 4.44, 2.826], [-1.539, 9.766, 4.72], [-0.001, 1.773, 4.72], [0.0, 7.103, 4.718], [-3.078, 7.104, 4.718], [1.538, 4.439, 4.72], [-1.536, 4.439, 4.718], [-0.001, 8.878, 5.354], [1.538, 0.888, 5.358], [1.541, 6.217, 5.353], [-1.542, 6.218, 5.35], [3.073, 3.549, 5.359], [0.001, 3.545, 5.353], [-1.544, 6.222, 7.23], [0.001, 8.877, 7.236], [-0.001, 3.54, 7.235], [1.54, 6.217, 7.235], [-3.07, 8.878, 7.242], [3.073, 3.548, 7.243], [-0.008, 5.324, 7.827], [-4.61, 7.988, 7.862], [-3.077, 5.332, 7.878], [3.074, 5.32, 7.881], [-1.532, 7.995, 7.888], [1.538, 2.656, 7.891], [-0.014, 5.329, 9.688], [-4.608, 7.981, 9.738], [-3.079, 5.333, 9.775], [3.069, 5.319, 9.778], [-1.528, 7.995, 9.786], [1.538, 2.652, 9.789], [1.511, 6.21, 10.337], [-0.002, 3.566, 10.365], [-1.534, 6.22, 10.376], [3.086, 3.531, 10.405], [-3.076, 8.855, 10.421], [0.009, 8.886, 10.439], [1.169, 6.07, 12.173], [0.023, 3.878, 12.21], [-1.283, 6.177, 12.25], [3.335, 3.344, 12.266], [-3.273, 8.609, 12.297], [0.045, 9.246, 12.326], [-1.854, 4.335, 13.51], [0.028, 2.057, 13.63], [1.827, 4.302, 13.712], [0.037, 7.503, 13.883], [-1.852, 9.532, 13.908], [-2.679, 6.876, 14.473], [-0.331, 4.914, 15.7], [1.963, 6.181, 15.854], [-0.287, 2.116, 16.268], [2.048, 3.39, 16.278], [-0.174, 9.958, 16.273], [-2.506, 8.674, 16.506], [-0.186, 7.302, 17.014], [-2.498, 5.98, 17.044], [1.036, 5.106, 18.151], [-1.24, 3.765, 18.182], [1.119, 2.342, 18.67], [3.421, 3.66, 18.631], [-3.479, 7.622, 19.014], [-1.149, 8.954, 18.999], [-1.127, 6.253, 19.481], [1.167, 7.575, 19.471], [2.423, 5.39, 20.635], [0.115, 4.049, 20.666], [0.131, 1.342, 21.08], [2.455, 2.674, 21.123], [0.179, 9.265, 21.512], [-2.127, 7.938, 21.497], [0.261, 6.521, 21.901], [-2.05, 5.207, 21.97], [1.505, 4.346, 23.134], [-0.826, 3.005, 23.083]]}, "structure_relaxed_in_r2scan": {"lattice_angstrom": [[4.614, 2.664, 0.0], [-4.614, 7.991, 0.0], [0.983, -4.104, 39.328]], "species": ["Pt", "Pt", "Ta", "Pt", "Pt", "Pt", "Pt", "Ta", "Pt", "Pt", "Pt", "Pt", "Si", "Pt", "Si", "Si", "Si", "Si", "Si", "Si", "C", "C", "C", "C", "C", "C", "Si", "Si", "Si", "Si", "Si", "Si", "C", "C", "C", "C", "C", "C", "Si", "Si", "Si", "Si", "Si", "Si", "C", "C", "C", "C", "C", "C", "Si", "Si", "Si", "Si", "Si", "Si", "C", "C", "C", "C", "C", "C", "Si", "Si", "Si", "Si", "Si", "Si", "C", "C", "C", "C", "C", "C", "Si", "Si", "Si", "Si", "Si", "Si", "C", "C", "C", "C", "C", "C", "Si", "Si", "Si", "Si", "Si", "Si", "C", "C", "C", "C", "C", "C", "Si", "Si", "Si", "Si", "Si", "Si", "C", "C", "C", "C", "C", "C", "Si", "Si", "Si", "Si", "Si", "Si", "C", "C", "C", "C", "C", "C", "Si", "Si", "Si", "Si", "Si", "Si", "Pt", "Pt", "Pt", "Pt", "Pt", "Ta", "Pt", "Pt", "Pt", "Ta", "Pt", "Pt", "Ta", "Pt", "Pt", "Ta", "Pt", "Pt", "Ta", "Pt", "Pt", "Pt", "Pt", "Pt", "Pt", "Ta", "Pt", "Pt", "Ta", "Pt", "Pt", "Ta"], "cartesian_positions_angstrom": [[0.54, 5.66, -15.787], [-1.743, 4.351, -15.748], [0.581, 2.962, -15.427], [2.882, 4.247, -15.255], [-3.963, 8.285, -15.061], [-1.632, 9.568, -14.934], [-0.634, 7.314, -13.859], [1.831, 6.088, -13.502], [-2.762, 5.795, -12.76], [-0.28, 4.818, -12.814], [1.849, 2.968, -12.742], [-0.748, 2.155, -12.65], [-2.284, 8.507, -12.581], [-0.095, 10.24, -12.627], [-3.065, 5.35, -10.473], [-0.018, 5.293, -10.477], [-1.457, 2.618, -10.419], [-1.586, 8.034, -10.352], [1.543, 2.697, -10.382], [-0.005, 10.646, -10.348], [1.558, 6.2, -9.894], [-1.532, 6.228, -9.794], [0.004, 8.854, -9.751], [0.011, 3.566, -9.728], [1.503, 0.924, -9.702], [3.085, 3.544, -9.695], [1.54, 6.21, -7.932], [-1.537, 6.221, -7.898], [0.002, 8.869, -7.87], [0.001, 3.559, -7.86], [1.526, 0.907, -7.841], [3.079, 3.552, -7.836], [0.008, 7.091, -7.262], [-1.55, 4.444, -7.267], [-3.075, 7.106, -7.248], [1.537, 4.451, -7.244], [-1.532, 9.763, -7.226], [-0.007, 1.79, -7.21], [-1.535, 9.764, -5.344], [-0.002, 1.782, -5.337], [0.004, 7.096, -5.362], [-3.075, 7.103, -5.356], [1.535, 4.448, -5.354], [-1.544, 4.441, -5.364], [0.003, 8.873, -4.719], [1.537, 0.888, -4.713], [1.54, 6.218, -4.717], [-1.537, 6.216, -4.724], [3.071, 3.552, -4.713], [-0.003, 3.56, -4.716], [0.0, 8.879, -2.832], [1.538, 0.888, -2.832], [1.538, 6.215, -2.832], [-1.538, 6.215, -2.832], [3.076, 3.552, -2.832], [0.0, 3.552, -2.832], [-3.076, 5.327, -2.209], [-1.538, 7.991, -2.209], [-1.538, 2.664, -2.209], [0.0, 5.327, -2.209], [0.0, 0.0, -2.209], [1.538, 2.664, -2.209], [-3.076, 5.327, -0.315], [-1.538, 7.991, -0.315], [-1.538, 2.664, -0.315], [0.0, 5.327, -0.315], [0.0, 0.0, -0.315], [1.538, 2.664, -0.315], [0.0, 8.879, 0.315], [1.538, 0.888, 0.315], [1.538, 6.215, 0.315], [-1.538, 6.215, 0.315], [3.076, 3.552, 0.315], [0.0, 3.552, 0.315], [0.0, 8.879, 2.203], [1.538, 0.888, 2.203], [1.538, 6.215, 2.203], [-1.538, 6.215, 2.203], [3.076, 3.552, 2.203], [0.0, 3.552, 2.203], [-1.538, 9.767, 2.826], [0.0, 1.776, 2.826], [0.0, 7.103, 2.826], [-3.076, 7.103, 2.826], [1.538, 4.44, 2.826], [-1.538, 4.44, 2.826], [-1.54, 9.767, 4.72], [-0.002, 1.772, 4.72], [0.0, 7.102, 4.719], [-3.08, 7.102, 4.718], [1.536, 4.438, 4.721], [-1.537, 4.439, 4.719], [-0.004, 8.877, 5.355], [1.538, 0.886, 5.356], [1.542, 6.216, 5.354], [-1.543, 6.219, 5.349], [3.072, 3.55, 5.359], [-0.0, 3.544, 5.354], [-1.546, 6.22, 7.232], [-0.0, 8.877, 7.24], [-0.004, 3.538, 7.24], [1.539, 6.217, 7.239], [-3.073, 8.879, 7.244], [3.07, 3.548, 7.248], [-0.008, 5.323, 7.821], [-4.612, 7.989, 7.859], [-3.079, 5.333, 7.874], [3.071, 5.32, 7.882], [-1.536, 7.995, 7.878], [1.536, 2.654, 7.889], [-0.017, 5.329, 9.683], [-4.613, 7.984, 9.739], [-3.082, 5.334, 9.778], [3.067, 5.323, 9.786], [-1.536, 7.992, 9.784], [1.534, 2.653, 9.798], [1.505, 6.21, 10.336], [-0.005, 3.57, 10.365], [-1.534, 6.216, 10.37], [3.081, 3.534, 10.409], [-3.08, 8.856, 10.427], [-0.001, 8.887, 10.429], [1.144, 6.062, 12.165], [0.018, 3.883, 12.209], [-1.276, 6.148, 12.253], [3.33, 3.347, 12.275], [-3.281, 8.616, 12.312], [0.032, 9.26, 12.314], [-1.877, 4.297, 13.504], [0.029, 2.066, 13.613], [1.818, 4.297, 13.736], [0.058, 7.544, 13.858], [-1.846, 9.533, 13.93], [-2.623, 6.843, 14.495], [-0.366, 4.997, 15.653], [1.971, 6.187, 15.854], [-0.27, 2.175, 16.23], [2.076, 3.393, 16.279], [-0.177, 9.981, 16.305], [-2.503, 8.669, 16.534], [-0.179, 7.328, 17.011], [-2.501, 5.98, 17.073], [1.024, 5.103, 18.139], [-1.26, 3.778, 18.186], [1.116, 2.343, 18.656], [3.435, 3.672, 18.607], [-3.474, 7.63, 19.015], [-1.151, 8.967, 19.024], [-1.128, 6.256, 19.473], [1.162, 7.578, 19.465], [2.426, 5.376, 20.627], [0.122, 4.041, 20.657], [0.134, 1.338, 21.074], [2.466, 2.652, 21.123], [0.187, 9.24, 21.506], [-2.111, 7.924, 21.493], [0.272, 6.505, 21.94], [-2.034, 5.188, 21.955], [1.523, 4.322, 23.118], [-0.825, 2.991, 23.074]]}}], "notes_on_the_results": {"notes": ["the search could add or remove atoms at the chemical potentials given, as if from a reservoir, and the interface energy includes what that gained; had the two crystals been their only source, with pure elements left over, the same cells would give 2.07 J/m², or less if those elements reacted in turn"]}, "run_times": ["structure search with the learned potential PET-MAD, 3 runs (160 to 175 atoms): 924 to 1,020 s each on 16 vCPUs (AMD EPYC).", "r²SCAN relaxation in our DFT code (160 atoms): 230 s on 16 vCPUs (AMD EPYC).", "r²SCAN single point in our DFT code (160 atoms): 716 s on 16 vCPUs (AMD EPYC)."]}